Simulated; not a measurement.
{"formula": "BaSrIn4", "space_group": "P-6m2", "property": "plasma frequency and Fermi velocity", "method": {"name": "r²SCAN", "program": "The DFT code and BoltzTraP2 26.3.1", "known_error": "In our tests on 28 metals, its plasma frequencies missed the measured ones by 13% in the median and were mostly too high, most of all in the magnets Fe and FeSn, at 1.7 and 2.6 times the measured."}, "notes": ["BoltzTraP2 interpolated the bands from 1524 irreducible k-points. The sums over the Fermi surface are at 300 K, without spin–orbit coupling. The plasma frequency is Drude's, unscreened. All electrons are taken to have one mean free path λ, which isn't calculated. Correlations that make electrons heavier are left out."], "caution": "Some of these results are doubtful; see the notes after them.", "values": {"plasma_frequency_eV": 0.94, "rms_fermi_velocity_1e5_m_per_s": 4.2, "resistivity_times_mean_free_path_1e-16_ohm_m2": 262, "lowest_plasma_frequency_eV": 0.71, "highest_plasma_frequency_eV": 1.04, "resistivity_times_mean_free_path_along_best_axis_1e-16_ohm_m2": 218, "resistivity_times_mean_free_path_along_worst_axis_1e-16_ohm_m2": 435}, "structure": {"cell": {"a": 5.115, "c": 8.347}, "sites": [["Ba", "1a", 0, 0, 0], ["Sr", "1b", 0, 0, 0.5], ["In", "2h", "1/3", "2/3", 0.2146], ["In", "2i", "2/3", "1/3", 0.3047]], "relaxed_in": "r²SCAN", "starting_structure": "a calculated one from the Open Quantum Materials Database"}, "ground_state": {"method": "r²SCAN", "program": "dft", "energy_above_hull_meV_per_atom": 9, "magnetic_order": "none"}, "notes_on_the_results": {"notes": ["The plasma frequency is 1.04 eV in the ab plane and 0.71 along c, with a root mean square of 0.94. On their own k-mesh, these sums have 0.060 states per eV and atom at the Fermi level.", "The resistivity times λ is 218 × 10⁻¹⁶ Ω m² in the ab plane and 435 along c, with a harmonic mean of 262.", "In this method it has few carriers, whose number rests on a slight overlap of the bands, so these figures are only rough."]}, "run_times": {"this_property": ["r²SCAN single point with band energies, 2 runs (6 atoms, 320 k-points): 14 s (bands at 48 k-points) and 15 s (bands at 105 k-points) on 4 vCPUs (AMD EPYC).", "r²SCAN single point with band energies, 7 runs (6 atoms, 320 k-points): from 8 s (bands at 222 k-points) to 34 s (bands at 1,524 k-points) on 16 vCPUs (AMD EPYC), summing to 1.9 min.", "BoltzTraP2, band interpolation and Boltzmann transport, 5 runs (6 atoms, 5 bands): from 3 s (48 irreducible k-points) to 21 s (1,524 irreducible k-points) on 4 vCPUs (AMD EPYC), summing to 38 s.", "Together these used 34 vCPU-minutes."]}}